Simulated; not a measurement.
{"formula": "Mg2AlTi3S8", "space_group": "R-3m", "property": "magnetic ordering temperature, exchange couplings and magnons", "method": {"name": "r²SCAN linear response, with a classical Monte Carlo", "program": "The DFT code and UppASD 6.0.2"}, "notes": ["The spins are turned slightly, with all the electrons free to relax, and the energy is mapped on E = −Σ J e·e over pairs of unit vectors, so a positive J favours parallel spins.", "The model leaves out anisotropy, which can hold a collinear order against a small gain.", "The Curie–Weiss temperature is much rougher than an ordering temperature, and can have the wrong sign where couplings compete.", "A coupling's neighbours are the number of such pairs that an atom of its first site has, on average.", "The remaining notes are on the crystal's structure and ground state.", "Without a U, r²SCAN can turn an insulating sulfide or selenide with moments into a metal, as r²SCAN did GaV₄S₈ in our tests, though most such metals had no gap in HSE06 either.", "r²SCAN can give a metal moments that are too large, or that the real one lacks, and can choose the wrong order."], "caution": "Some of these results are doubtful; see the notes after them.", "values": {"curie_temperature_K": null, "mean_field_temperature_K": null, "curie_weiss_temperature_K": 95, "model_keeps_the_order": false, "magnon_bandwidth_meV": null, "mean_spins_with_what_they_induce_μB": {"Ti": 1.0}, "chief_couplings": [{"pair": "Ti–Ti", "distance_Å": 3.63, "neighbours": 2.67, "J_meV": 8.3}, {"pair": "Ti–Ti", "distance_Å": 3.63, "neighbours": 1.33, "J_meV": 3.6}, {"pair": "Ti–Ti", "distance_Å": 6.29, "neighbours": 2.67, "J_meV": -0.9}, {"pair": "Ti–Ti", "distance_Å": 6.29, "neighbours": 1.33, "J_meV": 0.2}, {"pair": "Ti–Ti", "distance_Å": 6.4, "neighbours": 1.33, "J_meV": -1.1}, {"pair": "Ti–Ti", "distance_Å": 6.4, "neighbours": 2.67, "J_meV": 0.1}, {"pair": "Ti–Ti", "distance_Å": 7.26, "neighbours": 6, "J_meV": {"from": -0.4, "to": 1.5}}, {"pair": "Ti–Ti", "distance_Å": 7.35, "neighbours": 1.33, "J_meV": -2.2}, {"pair": "Ti–Ti", "distance_Å": 7.35, "neighbours": 2.67, "J_meV": -0.6}, {"pair": "Ti–Ti", "distance_Å": 7.35, "neighbours": 2, "J_meV": 0.4}]}, "structure": {"cell": {"a": 7.262, "c": 18.126}, "sites": [["Mg", "6c", 0, 0, 0.3749], ["Al", "3a", 0, 0, 0], ["Ti", "9d", 0.5, 0, 0.5], ["S", "6c", 0, 0, 0.241], ["S", "18h", 0.1513, 0.8487, 0.084]], "relaxed_in": "r²SCAN", "starting_structure": "a calculated one from the Alexandria database"}, "ground_state": {"method": "r²SCAN", "program": "dft", "energy_above_hull_meV_per_atom": 69, "magnetic_order": "ferromagnetic", "kind_of_order_is_decided_in_this_method": false}, "notes_on_the_results": {"notes": ["In this calculation it is a metal.", "All of one atom's couplings add up to: Ti +24.6 meV. The model fades them out between 12 and 24 Å, and each sum is of the faded ones, though the chief couplings are given whole. Pairs that the crystal's symmetry relates have different couplings in this order, which no Heisenberg model on a rigid lattice would give. One cause may be that the order strains the cell, so that the pairs' lengths differ from those listed by up to 0.03 Å. The couplings are therefore averaged, and then add up to: Ti +24.6 meV.", "Cooled in UppASD, the model ends in another collinear order, 4.5 meV per spin below this order. That gain is 26.6% of the cooled state's energy. In that state the Ti–Ti pairs at 6.40 Å that are parallel in this order have a mean cosine of −1.00, and the Ti–Ti pairs at 7.35 Å that are parallel in this order have a mean cosine of −1.00. That is for the averaged couplings. With those that were calculated, a small turn lowers this order's energy markedly, so a canted state or another order may lie lower.", "In a classical Monte Carlo (UppASD) the cooled state orders at 90 K, against 130 K in mean field. Since that state isn't the collinear order that was calculated, neither of its temperatures is given as a value. Couplings from small turns may not hold so far from the calculated order, so they suggest only that turning some spins would lower it. Moments this small change their size as they turn, which the model leaves out, so the temperatures may be wrong by a factor of two or more.", "The response is on a k-mesh of 192 points, with a smearing of 0.1 eV. The DFT code warned that this smearing is too wide for a gap on that mesh, so the couplings may be far from those at 0 K.", "A metal's distant couplings converge slowly. In our test on 142 metals of up to 16 atoms, by the force theorem, a k-mesh 1.5 times as fine, with the couplings faded out by 36 Å, changed the mean-field temperature by a median 1%. It changed those stiffnesses and magnon speeds that we would give as values by a median 3%, and one in ten by over 14%, and it reversed the order's stability against small turns in 9 of the metals.", "The remaining notes are on the crystal's structure and ground state.", "The magnetic order is undecided, since an order that lay near or below parallel spins in rougher runs has no final run on this structure.", "A distortion to a lower symmetry strains the crystal by up to 0.5% and shifts atoms by up to 0.02 Å, which is averaged out in the structure that is given."]}, "run_times": {"this_property": ["r²SCAN single point (28 atoms, 30 k-points, spin-polarised, light settings): 24 s on 16 vCPUs (Intel Xeon).", "r²SCAN single point with exchange couplings (28 atoms, 192 k-points, spin-polarised): 11 min on 60 vCPUs (Intel Xeon).", "UppASD, classical Heisenberg Monte Carlo temperature scan with the model's ground state (6 spins and 1,832 couplings per cell, supercells of some thousands of spins): 4.0 min on 2 vCPUs (AMD EPYC).", "Together these used 12 vCPU-hours."]}}